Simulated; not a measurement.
{"formula": "KInTe2", "space_group": "I4/mcm", "property": "orbital make-up of the electronic states", "method": {"name": "r²SCAN+rVV10, with Löwdin's projections of the states", "program": "our DFT code", "known_error": "In our tests on 61 crystals, our DFT code and VASP agreed within 0.05 eV on a centre and 1 point on a share nine times in ten, but another choice of orbitals often changes a share by 10 to 60% of itself, and typically moves a centre by 0.1 eV, or by 0.3 for an early metal's d and 0.7 for a metal's p."}, "notes": ["Our DFT code projects the states on free atoms' orbitals, made orthogonal by Löwdin's method, and our own script averages over energy, so counts and shares are approximate.", "A shell's centre is the mean energy of the middle 80% of its filled states, over all its element's atoms, and its marks are the means around their 10% and 90% points. Its count includes its share of the bonds, so a formally empty shell has one too.", "Energies are from the valence-band top, and states are counted down to −17 eV. A shell may have gaps between its marks, so its centre is a mean and needn't be a level. Weight in a distant band can pull a mark far out, and the centre too.", "The shares of the highest filled and the lowest empty state are means over any states that are degenerate with them. Those within 0.3 eV can differ, since a flatter band nearby can outweigh that state.", "The rest of the states lies in shells that aren't named, such as most elements' outer s, or in no orbital, as between the atoms. Most metals' empty p shells aren't projected on, so their neighbours' counts and shares take in part of that weight.", "These states are calculated without spin–orbit coupling, which would split In 5p and Te 5p.", "The remaining notes are on the crystal's structure and ground state.", "The gap in r²SCAN+rVV10 is typically 20 to 30% too narrow, by our tests.", "With spin–orbit coupling a gap in r²SCAN+rVV10 is usually too narrow, so it needn't be nearer the real one than the gap without."], "values": {"filled_shells": {"K 3p": {"electrons_per_atom": 6.0, "centre_eV": -13.78, "lower_mark_eV": -13.9, "upper_mark_eV": -13.7}, "In 5s": {"electrons_per_atom": 1.1, "centre_eV": -5.43, "lower_mark_eV": -10.8, "upper_mark_eV": -3.6}, "In 5p": {"electrons_per_atom": 1.7, "centre_eV": null, "lower_mark_eV": null, "upper_mark_eV": -1.1}, "Te 5s": {"electrons_per_atom": 1.7, "centre_eV": -10.24, "lower_mark_eV": -11.0, "upper_mark_eV": -7.1}, "Te 5p": {"electrons_per_atom": 4.6, "centre_eV": -1.56, "lower_mark_eV": -4.0, "upper_mark_eV": -0.5}}, "shares_within_0.3_eV_of_the_valence_band_top_percent": {"Te 5p": 96, "In 5p": 2, "Te 5s": 1, "the rest": 2}, "shares_within_0.3_eV_of_the_conduction_band_bottom_percent": {"In 5s": 46, "Te 5p": 43, "In 5p": 2, "Te 5s": 1, "the rest": 9}, "shares_of_the_highest_filled_state_percent": {"Te 5p": 97, "In 5p": 1, "the rest": 1}, "shares_of_the_lowest_empty_state_percent": {"In 5s": 50, "Te 5p": 40, "the rest": 9}}, "structure": {"cell": {"a": 8.603, "c": 7.329}, "sites": [["K", "4a", 0, 0, 0.25], ["In", "4b", 0, 0.5, 0.25], ["Te", "8h", 0.1769, 0.6769, 0]], "relaxed_in": "r²SCAN+rVV10", "starting_structure": "a measured one from the Crystallography Open Database"}, "ground_state": {"method": "r²SCAN+rVV10", "program": "our DFT code", "energy_above_hull_meV_per_atom": 0, "magnetic_order": "none"}, "notes_on_the_results": {"notes": ["Part of In 5p lies far down, among the s bands, which pull its lower mark down to −10.4 eV, and can pull its centre too, which comes out at −4.17 eV, so neither is given as a value.", "The highest energy at which K 3p holds most of the states is −13.62 eV, and the next band begins 2.25 eV above that."]}, "run_times": {"this_property": ["Our DFT code, r²SCAN+rVV10 single point with density of states (8 atoms, 5×5×5 k-mesh, 10×10×10 k-mesh for the density of states): 15 s on 16 vCPUs (AMD EPYC)."]}}